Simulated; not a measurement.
{"formula": "LaPt2Al", "space_group": "Pnma", "property": "Bader charges", "method": {"name": "r²SCAN, with Bader's analysis of the density", "program": "our DFT code", "known_error": "In our tests on over 100 crystals, our DFT code's and VASP's mean charges of an element differed by 0.01 e in the median, and by about 0.3 e at most, in perchlorates, where our DFT code's match a calculation with all the electrons."}, "notes": ["Sites are numbered by element in the order of the structure's list, and are given only where an element's atoms differ by 0.05 e or more.", "A Bader charge is not an oxidation state: in a salt it's usually smaller, and in an alloy it also counts how the atoms share the space.", "Our own script averages the atoms' charges, and gives any maximum of the density on a bond between two like atoms of a non-metal or metalloid to those atoms.", "Electrons between the atoms, as in an electride, count as an atom's unless the density has a maximum there.", "The values leave out spin–orbit coupling."], "values": {"mean_charges_e": {"La": 1.69, "Pt": -1.83, "Al": 1.98}, "charges_of_unlike_sites_e": {"Pt1": -1.67, "Pt2": -2.0}, "mean_basin_volumes_Å3": {"La": 20.7, "Pt": 28.0, "Al": 6.4}}, "structure": {"cell": {"a": 7.343, "b": 4.252, "c": 10.651}, "sites": [["La", "4c", 0.1541, 0.25, 0.141], ["Pt", "4c", 0.1359, 0.25, 0.8044], ["Pt", "4c", 0.213, 0.25, 0.4378], ["Al", "4c", 0.4686, 0.25, 0.8991]], "relaxed_in": "r²SCAN", "starting_structure": "a calculated one from the Open Quantum Materials Database"}, "ground_state": {"method": "r²SCAN", "program": "our DFT code", "energy_above_hull_meV_per_atom": 0, "magnetic_order": "none"}, "run_times": {"this_property": ["Our DFT code, r²SCAN single point with Bader charges (16 atoms, 270 k-points): 24 s on 16 vCPUs (AMD EPYC)."]}}